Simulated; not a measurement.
{"formula": "VFe4Pd15", "space_group": "P4/mmm", "property": "relaxed structure and formation energy", "method": {"name": "r²SCAN", "program": "dft", "known_error": "On magnetic metals in our tests, it missed measured formation enthalpies by 0.08 eV per atom and volumes by 2% on average. Its competing phases and elements may have used any of our builds. Put on one zero, their energies agreed within 0.13 meV per atom in nine of ten, but about one magnetic run in fifty ended in another state."}, "notes": ["A learned potential took the relaxation's first steps, and DFT finished it. No distortion of lower symmetry was looked for, except any that an order of spins or orbitals brings, so the crystal may be unstable against one.", "The hull is built from a list of measured and predicted phases of these elements, in the same method. Most of those were relaxed by a learned potential and then loosely by DFT, which in a few left the potential's cell as it was.", "In our tests the cohesive energies of 22 transition metals missed by 0.4 eV per atom on average, and a compound carries its elements' errors in proportion.", "The states at the Fermi level are averaged over about 0.1 eV.", "A label such as Fe1 counts that element's sites, in the structure's order.", "The formation energy is relative to bcc V, ferromagnetic bcc Fe and fcc Pd (ferromagnetic in r²SCAN, unlike the real metal; the moments lower that metal by about 10 meV per Pd atom).", "Our list of phases has no other structure of this formula, so none was compared.", "r²SCAN puts the magnetic metals Cr, Fe and Co too low in energy beside many of their compounds, so one that has been made can seem unstable, most of all where that element is among its competing phases. In our tests, the formation energies of CoSb, Co₂P, Zr₂Co, HfCo₂, FeGe, FeSi and Cr₃Si lay about 0.1 to 0.2 eV per atom above measured ones, but those of Pt's alloys with Cr or Fe (CrPt₃, FePt, FePt₃ and Fe₃Pt) lay about as far below.", "r²SCAN can give a metal moments that are too large, or that the real one lacks, and can choose the wrong order."], "values": {"formation_energy_eV_per_atom": -0.178, "energy_above_hull_meV_per_atom": 7, "cohesive_energy_eV_per_atom": 4.42, "band_gap_eV": 0.0, "states_at_fermi_level_per_eV_per_atom": 0.52, "unenhanced_sommerfeld_coefficient_mJ_per_K2_per_mol_of_atoms": 1.23, "density_g_per_cm3": 10.78, "volume_Å3_per_atom": 14.41, "magnetic_order": "ferromagnetic", "kind_of_order_is_decided_in_this_method": true, "net_moment_μB_per_formula_unit": 19.3, "dimensions_of_bonding": 3, "is_polar": false, "nearest_neighbours_Å": {"Fe–Pd": 2.73, "Pd–Pd": 2.73, "V–Pd": 2.73}, "neighbours": {"V": "12 Pd (4 at 2.73 and 8 at 2.74 Å) [cuboctahedron]", "Fe1 and Fe2": "12 Pd at 2.73 to 2.74 Å [cuboctahedron]", "Pd1": "4 V at 2.73 Å and 8 Pd at 2.74 Å [cuboctahedron]", "Pd2, Pd3, Pd4 and Pd6": "8 Pd at 2.73 to 2.74 Å and 4 Fe at 2.73 Å [cuboctahedron]", "Pd5": "8 Pd (4 at 2.73 and 4 at 2.74 Å), 2 V at 2.74 Å and 2 Fe at 2.74 Å [cuboctahedron]"}, "shortest_distances_of_other_pairs_Å": {"V–V": 3.86, "Fe–Fe": 3.86, "V–Fe": 3.89}, "lowest_mixture_of_other_formulas": [{"formula": "Fe2Pd7", "space_group": "Fmmm", "share_of_atoms": 0.675, "formation_energy_eV_per_atom": -0.157, "structure_is_by_analogy": true}, {"formula": "VFe2Pd6", "space_group": "Fmmm", "share_of_atoms": 0.225, "formation_energy_eV_per_atom": -0.229, "structure_is_from": "Alexandria"}, {"formula": "VPd3", "space_group": "I4/mmm", "share_of_atoms": 0.1, "formation_energy_eV_per_atom": -0.278, "structure_is_from": "the Materials Project"}], "energy_above_that_mixture_meV_per_atom": 7}, "structure": {"cell": {"a": 3.858, "c": 19.37}, "sites": [["V", "1a", 0, 0, 0], ["Fe", "2g", 0, 0, 0.2008], ["Fe", "2g", 0, 0, 0.4], ["Pd", "1c", 0.5, 0.5, 0], ["Pd", "2e", 0, 0.5, 0.5], ["Pd", "2h", 0.5, 0.5, 0.2006], ["Pd", "2h", 0.5, 0.5, 0.4004], ["Pd", "4i", 0, 0.5, 0.1002], ["Pd", "4i", 0, 0.5, 0.3006]], "relaxed_in": "r²SCAN", "before_relaxation": {"source": "a calculated one from the Alexandria database", "space_group": "P4/mmm", "cell": {"a": 3.899, "c": 19.402}, "sites": [["V", "1a", 0, 0, 0], ["Fe", "2g", 0, 0, 0.2013], ["Fe", "2g", 0, 0, 0.4001], ["Pd", "1c", 0.5, 0.5, 0], ["Pd", "2e", 0, 0.5, 0.5], ["Pd", "2h", 0.5, 0.5, 0.1999], ["Pd", "2h", 0.5, 0.5, 0.4002], ["Pd", "4i", 0, 0.5, 0.0992], ["Pd", "4i", 0, 0.5, 0.3001]]}}, "run_times": {"relaxation_and_ground_state": ["The learned potential PET-OMat, first guess at the structure, which DFT may not use (20 atoms): 10 s on 4 vCPUs (AMD EPYC).", "r²SCAN single point, 2 runs (20 atoms): 12 s (128 k-points, light settings) and 63 s (36 k-points, spin-polarised) on 4 vCPUs.", "r²SCAN single point, 33 runs (spin-polarised): from 7 s (20 atoms, 128 k-points, light settings) to 2.3 min (40 atoms, 64 k-points, light settings) on 16 vCPUs, summing to 25 min.", "r²SCAN relaxation, 2 runs (20 atoms, spin-polarised): 28 s (128 k-points, 5 steps) and 2.8 min (864 k-points, 4 steps) on 16 vCPUs (Intel Xeon).", "r²SCAN single point with band energies (20 atoms, 864 k-points, bands at 111 k-points, spin-polarised): 1.8 min on 16 vCPUs (Intel Xeon).", "Together these used 8.0 vCPU-hours."]}}